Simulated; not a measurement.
{"formula": "K3Ca3IO8", "space_group": "R-3m", "property": "spin–orbit splittings at the band edges", "method": {"name": "r²SCAN with spin–orbit coupling", "program": "dft", "known_error": "In our tests on 11 semiconductors with no atom heavier than tellurium, r²SCAN's split-off energies were typically 5% under the measured ones (in Carrier and Wei, arXiv:cond-mat/0403409), while its gaps are usually too narrow, and its spin splittings have had only one test against measurement (Sakano et al., arXiv:1205.3005)."}, "notes": ["The bands, and so the gap, were made self-consistent with spin–orbit coupling, with no atom moved.", "The crystal has an inversion, which with time reversal keeps every level twofold, so no band's spins are split.", "The remaining notes are on the crystal's structure and ground state.", "The gap in r²SCAN is typically 20 to 30% too narrow, by our tests."], "values": {"r²SCAN_gap_without_the_coupling_eV": 1.24, "r²SCAN_gap_with_the_coupling_eV": 1.24, "valence_top_at": "Γ", "conduction_bottom_at": "Γ", "valence_spin_splitting_meV": 0, "valence_spin_splitting_coefficient_α_eV_Å": 0, "conduction_spin_splitting_meV": 0, "conduction_spin_splitting_coefficient_α_eV_Å": 0}, "structure": {"cell": {"a": 6.859, "c": 18.581}, "sites": [["K", "9d", 0.5, 0, 0.5], ["Ca", "9e", 0.5, 0, 0], ["I", "3a", 0, 0, 0], ["O", "6c", 0, 0, 0.273], ["O", "18h", 0.1323, 0.8677, 0.0576]], "relaxed_in": "r²SCAN", "starting_structure": "a calculated one from the Alexandria database"}, "ground_state": {"method": "r²SCAN", "program": "dft", "energy_above_hull_meV_per_atom": 41, "magnetic_order": "none"}, "notes_on_the_results": {"notes": ["Without the coupling, the valence edge at Γ has three levels within 177 meV. With it, the second pair of levels there lies 16 meV lower than the first, and the third 186 meV lower. The closest fit to one threefold level has a split-off energy of 25 meV. That doesn't count as a value, since unrelated levels can fit so small an energy by chance.", "Without the coupling, the conduction edge isn't a threefold level that lies clear of the other bands, so it gets no split-off energy."]}, "run_times": {"this_property": ["r²SCAN+SOC single point with band energies (15 atoms, 50 k-points, with a search for the band edges over many further k-points): 20 s on 16 vCPUs (Intel Xeon)."]}}